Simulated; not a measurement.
{"formula": "HgCd3Cl8", "space_group": "R-3m", "property": "point defect", "of": {"defect": "O on Cl's site", "site": ["Cl", "18h", 0.1641, 0.8359, 0.5838]}, "method": {"name": "r²SCAN+rVV10 supercell at one k-point, searched from several starting structures in PBEsol, corrected for its size, and set against HSE06's band edges", "program": "VASP 6.6.1, with our DFT code for the band edges and the permittivity, and pydefect 0.10.1 for the correction", "known_error": "Twenty-four acceptors' levels were 0.26 eV from measured ones on average, and mostly too deep; formation energies were 0.5 eV off for Schottky and Frenkel pairs, nearly all in halides, and a like calculation of neutral oxygen vacancies was 0.8 eV off."}, "notes": ["Charges from +3 to −1 were calculated, in a supercell of 48 atoms whose images lie 10.6 Å apart. There, at one mean-value k-point, away from Γ, VASP relaxed 16 defect structures with PBEsol, and then, with r²SCAN+rVV10, the best at each charge that the defect held. A relaxation stops, often at its first step in the second functional, once it is predicted to gain under 4 meV more in the first or 8 meV in the second, and that gain is counted. One that runs out of steps may have up to 50 meV left. The size correction (after Kumagai and Oba) uses a static permittivity of 4.0 to 8.5 by axis. Of two sites it is on the one that is lowest at a charge of −1, by 0.19 eV in PBEsol. Its other charges were started only there, and on another site its levels may differ.", "The remaining notes are on the crystal's structure and ground state.", "The gap of a halide in r²SCAN+rVV10 is typically 25 to 35% too narrow, by our tests."], "caution": "Some of these results are doubtful; see the notes after them.", "structure": {"cell": {"a": 7.7, "c": 17.432}, "sites": [["Hg", "3a", 0, 0, 0], ["Cd", "9e", 0.5, 0, 0], ["Cl", "6c", 0, 0, 0.2511], ["Cl", "18h", 0.1641, 0.8359, 0.5838]], "relaxed_in": "r²SCAN+rVV10", "starting_structure": "a calculated one from the Alexandria database"}, "values": {"host_band_gap_eV": 3.78, "stable_charges": [2, 1, 0, -1], "transition_levels": [{"charges": "+2/+1", "above_valence_band_eV": 0.05, "below_conduction_band_eV": 3.73}, {"charges": "+1/0", "above_valence_band_eV": 1.16, "below_conduction_band_eV": 2.62}, {"charges": "0/-1", "above_valence_band_eV": 1.66, "below_conduction_band_eV": 2.12}], "formation_energy_with_fermi_level_at_valence_band_top_eV": {"+2": 0.92, "+1": 0.96, "0": 2.12, "-1": 3.79}, "formation_energy_with_fermi_level_in_mid_gap_eV": 1.9, "growth_for_these_energies": {"chemical_potentials_from_elements_at_0_K_eV": {"O": -1.1, "Cl": -1.06}, "in_equilibrium_with": ["the phases into which the crystal would decompose, in its place", "O₂ gas at 1000 K and 1 bar", "solid HgCl₂ from the Materials Project", "solid HgCl from the Materials Project"]}, "unpaired_electrons": {"+2": 1, "+1": 0, "0": 1, "-1": 0}, "capture_of_a_carrier": {"charge_before": 0, "captures": "electron", "zero_phonon_line_eV": 2.11, "relaxation_energy_eV": 1.03, "mean_phonon_energy_meV": 21, "huang_rhys_factor": 47.9, "classical_barrier_to_nonradiative_capture_eV": 0.29, "emission_peak_if_radiative_eV": 1.09, "emission_width_at_300_K_eV": 0.56}}, "ground_state": {"method": "r²SCAN+rVV10", "program": "our DFT code", "energy_above_hull_meV_per_atom": 8, "magnetic_order": "none"}, "notes_on_the_results": {"notes": ["Aligned by the mean electrostatic potential, HSE06's valence-band top lies 0.55 eV below r²SCAN+rVV10's, and its conduction-band bottom 0.35 eV above r²SCAN+rVV10's, whose gap is 2.89 eV with the supercell's settings. These values leave out spin–orbit coupling, which narrows the ground state's gap by 0.04 eV. Unless it is said below, a deep level stays put while those edges move, so its depth changes by that edge's shift.", "At a charge of −1, it has 1 Hg at 2.10 Å and 2 Cd at 2.18 Å, where Cl had 2 Cd at 2.64 Å and 1 Hg at 2.68 Å, and lies 0.6 Å off the site. At a charge of 0, with one unpaired electron and 88% of the atoms' spin on one O, it has 1 Hg at 2.29 Å and 2 Cd at 2.31 Å, where Cl had 2 Cd at 2.64 Å and 1 Hg at 2.68 Å, and lies 0.7 Å off the site. At a charge of +1, it has 1 Cl at 1.72 Å and 2 Cd at 2.21 Å, where Cl had 2 Cd at 2.64 Å and 1 Hg at 2.68 Å (of which 1 Hg is now 3.79 Å away), and lies 2.5 Å off the site. At a charge of +2, with one unpaired electron and 84% of the atoms' spin on one O and one Cl, it has 1 Cl at 1.59 Å and 2 Cd at 2.42 Å, where Cl had 2 Cd at 2.64 Å and 1 Hg at 2.68 Å (of which 1 Hg is now 4.14 Å away), and lies 2.9 Å off the site, and one Cl atom has moved 0.9 Å away from the defect's site.", "By these energies the crystal can't form from Cl₂ at 1000 K and 1 bar (−1.20 eV for Cl), so, of the growths that its competing phases allow, the one that needs the least of that gas is taken, whether or not it is the best. These energies put the crystal 8 meV per atom above its competing phases of other formulas, which is within the functional's error, so it is taken as level with them, which narrows the chemical potentials' range or fixes them.", "At a charge of 0 the defect can capture an electron from the conduction-band bottom, which frees 2.11 eV. The atoms then move, by 5.4 amu^½ Å in mass-weighted distance, and give 1.03 eV to phonons, so the emission peaks at 1.09 eV. Of that relaxation, 0.27 eV is the correction for the cell's size, mostly for the ions' polarisation beyond it. The motion and its forces are only those within the cell. By the forces that set off that motion, the phonons' mean energy is 21 meV, and so the Huang–Rhys factor is 48. That makes the band 0.35 eV wide at half its height in the cold, and 0.56 eV at 300 K. The two states' parabolas cross 0.29 eV up, which is the classical barrier to capture without light. Any error in HSE06's gap passes into these energies. Stiff modes rule the phonons' mean energy, so the Huang–Rhys factor is a lower bound. The electron is taken from its band's edge, though by this method it first traps itself in this crystal, by 0.49 eV, which would lower the zero-phonon line by as much. In our tests in GaN, this method's emission peaks were 0.15 to 0.9 eV too low.", "That near the valence-band top, and at so high a charge, (+2/+1) may not lie in the gap at all, given the error of the correction for the cell's size.", "The level (+2/+1) lies inside r²SCAN's own valence band, and would leave the gap if it moved with that edge to HSE06's. By this method, the last hole at a charge of +2 is bound hardly more deeply, if at all, than one that traps itself in the perfect crystal, which gains 0.43 eV with its self-interaction avoided. So it may belong or pass to the host, and that charge may not be stable. At a charge of +1 and +2 it has moved so far that it is really an interstitial beside a vacancy. Only the nearest neighbours are listed, so longer bonds may be left out. HSE06 often makes so wide a gap too narrow, by a few tenths of an eV or, in the widest, by over 2 eV, so levels may lie further from one edge or both than is given, and one just inside the true gap may be missed. The edges' error also passes into the formation energies of charged states, and of those with a shallow or localised carrier."]}, "run_times": {"this_property": ["Our DFT code, r²SCAN single point, 2 runs (12 atoms): 9 s (50 k-points) and 17 s (5×5×5 k-mesh) on 4 vCPUs (Intel Xeon).", "Our DFT code, r²SCAN single point with band energies, 3 runs (12 atoms): from 5 s (50 k-points, bands at 4 k-points) to 10 s (50 k-points, bands at 49 k-points) on 4 vCPUs, summing to 23 s.", "Our DFT code, HSE06 single point with band energies (12 atoms, 50 k-points, bands at 1 k-point): 35 s on 16 vCPUs (AMD EPYC).", "Our DFT code, r²SCAN DFPT Γ-point phonons, permittivity and Born charges with their ground state (12 atoms, 4×4×4 k-mesh, further k-points of its own for the field's response): 29 s on 16 vCPUs (AMD EPYC).", "pydefect, finite-size charge corrections, 18 runs: 2 to 3 s each on 4 vCPUs, summing to 42 s.", "Its runs, timed or not, include those on the perfect crystal, and any on an element, but not those behind its hull of competing phases."]}}